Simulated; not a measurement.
{"formula": "NiRh4Zn2Sn", "space_group": "P4/mmm", "property": "relaxed structure and formation energy", "method": {"name": "r²SCAN", "program": "dft", "known_error": "On magnetic metals in our tests, it missed measured formation enthalpies by 0.08 eV per atom and volumes by 2% on average. Its competing phases and elements may have used any of our builds. Put on one zero, their energies agreed within 0.13 meV per atom in nine of ten, but about one magnetic run in fifty ended in another state."}, "notes": ["A learned potential took the relaxation's first steps, and DFT finished it. No distortion of lower symmetry was looked for, except any that an order of spins or orbitals brings, so the crystal may be unstable against one.", "The values with spin–orbit coupling rest on a further run, with no atom moved and the spins started along c. All the others leave it out.", "The hull is built from a list of measured and predicted phases of these elements, in the same method. Most of those were relaxed by a learned potential and then loosely by DFT, which in a few left the potential's cell as it was.", "In our tests the cohesive energies of 22 transition metals missed by 0.4 eV per atom on average, and a compound carries its elements' errors in proportion.", "The states at the Fermi level are averaged over about 0.1 eV.", "A label such as Zn1 counts that element's sites, in the structure's order.", "Our list of phases has no other structure of this formula, so none was compared.", "r²SCAN puts grey tin, the reference for Sn, about 0.1 eV per atom too far below white tin, the metal (against the real difference in Mehl et al., arXiv:2010.07168). So a metal's formation energy can be about 0.1 eV too high for each Sn atom, as our fit to measured intermetallics also finds, with a wide scatter. That changes its energy above the hull only where elemental Sn is a competing phase.", "r²SCAN can give a metal moments that are too large, or that the real one lacks, and can choose the wrong order."], "structure": {"cell": {"a": 4.287, "c": 6.048}, "sites": [["Ni", "1a", 0, 0, 0], ["Rh", "4i", 0, 0.5, 0.2403], ["Zn", "1b", 0, 0, 0.5], ["Zn", "1c", 0.5, 0.5, 0], ["Sn", "1d", 0.5, 0.5, 0.5]], "relaxed_in": "r²SCAN", "before_relaxation": {"source": "a calculated one from the Open Quantum Materials Database", "space_group": "P4/mmm", "cell": {"a": 4.337, "c": 6.091}, "sites": [["Ni", "1a", 0, 0, 0], ["Rh", "4i", 0, 0.5, 0.2402], ["Zn", "1b", 0, 0, 0.5], ["Zn", "1c", 0.5, 0.5, 0], ["Sn", "1d", 0.5, 0.5, 0.5]]}}, "values": {"formation_energy_eV_per_atom": -0.366, "energy_above_hull_meV_per_atom": 42, "cohesive_energy_eV_per_atom": 4.44, "band_gap_eV": 0.0, "states_at_fermi_level_per_eV_per_atom": 0.24, "unenhanced_sommerfeld_coefficient_mJ_per_K2_per_mol_of_atoms": 0.55, "density_g_per_cm3": 10.75, "volume_Å3_per_atom": 13.9, "magnetic_order": "ferromagnetic", "kind_of_order_is_decided_in_this_method": true, "net_moment_μB_per_formula_unit": 2.34, "formation_energy_with_spin_orbit_eV_per_atom": -0.363, "band_gap_with_spin_orbit_eV": 0.0, "states_at_fermi_level_with_spin_orbit_per_eV_per_atom": 0.25, "dimensions_of_bonding": 3, "is_polar": false, "nearest_neighbours_Å": {"Ni–Rh": 2.59, "Rh–Zn": 2.59, "Rh–Sn": 2.66}, "neighbours": {"Ni": "8 Rh at 2.59 Å and 6 Zn (2 at 3.02 and 4 at 3.03 Å)", "Rh": "2 Ni at 2.59 Å, 4 Zn (2 at 2.59 and 2 at 2.66 Å), 2 Sn at 2.66 Å and 5 Rh (1 at 2.91 and 4 at 3.03 Å)", "Zn1": "8 Rh at 2.66 Å, 2 Ni at 3.02 Å and 4 Sn at 3.03 Å", "Zn2": "8 Rh at 2.59 Å, 2 Sn at 3.02 Å and 4 Ni at 3.03 Å", "Sn": "8 Rh at 2.66 Å and 6 Zn (2 at 3.02 and 4 at 3.03 Å)"}, "lowest_mixture_of_other_formulas": [{"formula": "Rh3Zn2Sn", "space_group": "P-3m1", "share_of_atoms": 0.75, "formation_energy_eV_per_atom": -0.543, "structure_is_by_analogy": true}, {"formula": "Ni4Rh", "space_group": "I4/m", "share_of_atoms": 0.156, "formation_energy_eV_per_atom": -0.002, "structure_is_from": "Alexandria"}, {"formula": "Rh", "share_of_atoms": 0.094}], "energy_above_that_mixture_meV_per_atom": 42}, "notes_on_the_results": {"notes": ["The formation energy is relative to ferromagnetic fcc Ni, fcc Rh, hcp Zn and grey Sn.", "Its electrons could fill whole bands, but these overlap the next by at least 1.66 eV."]}, "run_times": {"relaxation_and_ground_state": ["The learned potential PET-OMat, first guess at the structure, which DFT may not use (8 atoms): 8 s on 4 vCPUs (Intel Xeon).", "r²SCAN single point, 12 runs: from 12 s (8 atoms, 392 k-points, light settings) to 35 s (8 atoms, 768 k-points, spin-polarised) on 4 vCPUs (AMD EPYC), summing to 4.6 min.", "r²SCAN single point, 5 runs (spin-polarised): from 15 s (16 atoms, 384 k-points) to 52 s (32 atoms, 196 k-points) on 16 vCPUs (AMD EPYC), summing to 2.1 min.", "r²SCAN relaxation, 3 runs (spin-polarised): from 12 s (8 atoms, 360 k-points, 5 steps) to 72 s (32 atoms, 196 k-points, 4 steps) on 16 vCPUs (AMD EPYC), summing to 1.7 min.", "r²SCAN single point, 2 runs (spin-polarised): 92 s (16 atoms, 384 k-points) and 11 min (32 atoms, 196 k-points) on 16 vCPUs (AMD EPYC).", "r²SCAN relaxation (16 atoms, 384 k-points, spin-polarised, 4 steps): 3.8 min on 16 vCPUs (AMD EPYC).", "r²SCAN relaxation (32 atoms, 196 k-points, spin-polarised, 4 steps): 9.9 min on 32 vCPUs (AMD EPYC).", "r²SCAN single point with band energies (8 atoms, 784 k-points, bands at 193 k-points, spin-polarised): 14 s on 16 vCPUs (AMD EPYC).", "r²SCAN single point with density of states (8 atoms, 245 k-points, 1,960-point k-mesh for the density of states, spin-polarised): 13 s on 16 vCPUs (AMD EPYC).", "r²SCAN+SOC single point with density of states (8 atoms, 245 k-points, 1,960-point k-mesh for the density of states): 27 s on 16 vCPUs (AMD EPYC).", "Together these used 11 vCPU-hours."]}}